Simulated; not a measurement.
{"formula": "Y5RuAu4", "space_group": "P4/mmm", "property": "relaxed structure and formation energy", "method": {"name": "r²SCAN", "program": "our DFT code", "known_error": "On alloys and other crystals with few anions or none in our tests, it missed measured formation enthalpies by 0.05 eV per atom and volumes by 1.5% on average. Its competing phases and elements may have used any of our builds. Put on one zero, their energies agreed within 0.13 meV per atom in nine of ten, but about one magnetic run in fifty ended in another state."}, "notes": ["A learned potential took the relaxation's first steps, and DFT finished it. No distortion of lower symmetry was looked for, except any that an order of spins or orbitals brings, so the crystal may be unstable against one.", "The values with spin–orbit coupling rest on a further run, with no atom moved. All the others leave it out. In our tests on six compounds, our DFT code and VASP differed by 0.01 eV per atom on average in the coupling's effect on the formation energy.", "The hull is built from a list of measured and predicted phases of these elements, in the same method. Most of those were relaxed by a learned potential and then loosely by DFT, which in a few left the potential's cell as it was.", "In our tests the cohesive energies of 22 transition metals missed by 0.4 eV per atom on average, and a compound carries its elements' errors in proportion.", "The states at the Fermi level are averaged over about 0.1 eV.", "A label such as Y1 counts that element's sites, in the structure's order.", "The formation energy is relative to hcp Y (ferromagnetic in r²SCAN, unlike the real metal; the moments lower that metal by about 40 meV per Y atom), hcp Ru and fcc Au.", "Our list of phases has no other structure of this formula, so none was compared."], "values": {"formation_energy_eV_per_atom": -0.81, "energy_above_hull_meV_per_atom": 33, "cohesive_energy_eV_per_atom": 4.87, "band_gap_eV": 0.0, "states_at_fermi_level_per_eV_per_atom": 0.57, "unenhanced_sommerfeld_coefficient_mJ_per_K2_per_mol_of_atoms": 1.35, "density_g_per_cm3": 9.92, "volume_Å3_per_atom": 22.31, "magnetic_order": "none", "formation_energy_with_spin_orbit_eV_per_atom": -0.832, "band_gap_with_spin_orbit_eV": 0.0, "states_at_fermi_level_with_spin_orbit_per_eV_per_atom": 0.55, "dimensions_of_bonding": 3, "is_polar": false, "nearest_neighbours_Å": {"Y–Ru": 2.98, "Y–Au": 3.08}, "neighbours": {"Y1": "8 Au at 3.08 Å and 6 Y (4 at 3.52 and 2 at 3.67 Å)", "Y2": "8 Au (4 at 3.09 and 4 at 3.11 Å) and 6 Y (4 at 3.52, 1 at 3.67 and 1 at 3.68 Å)", "Y3": "4 Ru at 2.98 Å, 4 Au at 3.11 Å and 6 Y (1 at 3.28, 4 at 3.52 and 1 at 3.68 Å)", "Ru": "8 Y at 2.98 Å and 2 Au at 3.50 Å", "Au1": "8 Y (4 at 3.08 and 4 at 3.11 Å) and 6 Au (4 at 3.52, 1 at 3.63 and 1 at 3.68 Å)", "Au2": "8 Y (4 at 3.09 and 4 at 3.11 Å), 1 Ru at 3.50 Å and 4 Au at 3.52 Å"}, "shortest_distances_of_other_pairs_Å": {"Ru–Ru": 3.52}, "lowest_mixture_of_other_formulas": [{"formula": "YAu", "space_group": "Cmcm", "share_of_atoms": 0.6, "formation_energy_eV_per_atom": -0.957, "structure_is_from": "the Materials Project"}, {"formula": "Y2RuAu", "space_group": "P4/mmm", "share_of_atoms": 0.4, "formation_energy_eV_per_atom": -0.671, "structure_is_from": "Alexandria"}], "energy_above_that_mixture_meV_per_atom": 33}, "structure": {"cell": {"a": 3.523, "c": 17.98}, "sites": [["Y", "1a", 0, 0, 0], ["Y", "2g", 0, 0, 0.2041], ["Y", "2g", 0, 0, 0.4088], ["Ru", "1d", 0.5, 0.5, 0.5], ["Au", "2h", 0.5, 0.5, 0.1008], ["Au", "2h", 0.5, 0.5, 0.3055]], "relaxed_in": "r²SCAN", "before_relaxation": {"source": "a calculated one from the Alexandria database", "space_group": "P4/mmm", "cell": {"a": 3.547, "c": 18.038}, "sites": [["Y", "1a", 0, 0, 0], ["Y", "2g", 0, 0, 0.2044], ["Y", "2g", 0, 0, 0.408], ["Ru", "1d", 0.5, 0.5, 0.5], ["Au", "2h", 0.5, 0.5, 0.101], ["Au", "2h", 0.5, 0.5, 0.3052]]}}, "notes_on_the_results": {"notes": ["No lower state came from starting with parallel spins."]}, "run_times": {"relaxation_and_ground_state": ["The learned potential PET-MAD, first guess at the structure, which DFT may not use (10 atoms): 14 s on 4 vCPUs (AMD EPYC).", "Our DFT code, r²SCAN single point, 5 runs (10 atoms): from 7 s (144 k-points, light settings) to 25 s (144 k-points, spin-polarised, light settings) on 4 vCPUs, summing to 74 s.", "Our DFT code, r²SCAN relaxation, 2 runs (10 atoms, 4 steps): 10 s (256 k-points) and 10 s (392 k-points) on 16 vCPUs (AMD EPYC).", "Our DFT code, r²SCAN single point with band energies (10 atoms, 256 k-points, bands at 130 k-points): 8 s on 16 vCPUs (AMD EPYC).", "Our DFT code, r²SCAN single point with density of states (10 atoms, 98 k-points, 784-point k-mesh for the density of states): 19 s on 4 vCPUs (AMD EPYC).", "Our DFT code, r²SCAN+SOC single point with density of states (10 atoms, 98 k-points, 784-point k-mesh for the density of states): 23 s on 16 vCPUs (AMD EPYC).", "Together these used 21 vCPU-minutes."]}}